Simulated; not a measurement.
{"formula": "Ni3CuGa2", "space_group": "P4/mmm", "property": "plasma frequency and Fermi velocity", "method": {"name": "r²SCAN", "program": "The DFT code and BoltzTraP2 26.3.1", "known_error": "In our tests on 28 metals, its plasma frequencies missed the measured ones by 13% in the median and were mostly too high, most of all in the magnets Fe and FeSn, at 1.7 and 2.6 times the measured."}, "notes": ["BoltzTraP2 interpolated the bands from 270 irreducible k-points. The sums over the Fermi surface are at 300 K, without spin–orbit coupling. The plasma frequency is Drude's, unscreened. All electrons are taken to have one mean free path λ, which isn't calculated. Correlations that make electrons heavier are left out."], "caution": "The crystal's structure or ground state is in some doubt; see the notes after the results.", "structure": {"cell": {"a": 2.94, "c": 8.03}, "sites": [["Ni", "1a", 0, 0, 0], ["Ni", "2g", 0, 0, 0.3336], ["Cu", "1d", 0.5, 0.5, 0.5], ["Ga", "2h", 0.5, 0.5, 0.1752]], "relaxed_in": "r²SCAN", "starting_structure": "a calculated one from the Alexandria database"}, "values": {"plasma_frequency_eV": 5.95, "rms_fermi_velocity_1e5_m_per_s": 5.92, "resistivity_times_mean_free_path_1e-16_ohm_m2": 8.86, "lowest_plasma_frequency_eV": 4.62, "highest_plasma_frequency_eV": 6.51, "resistivity_times_mean_free_path_along_best_axis_1e-16_ohm_m2": 7.36, "resistivity_times_mean_free_path_along_worst_axis_1e-16_ohm_m2": 15.0}, "ground_state": {"method": "r²SCAN", "program": "dft", "energy_above_hull_meV_per_atom": 52, "magnetic_order": "none"}, "notes_on_the_results": {"notes": ["The plasma frequency is 6.51 eV in the ab plane and 4.62 along c, with a root mean square of 5.95. On their own k-mesh, these sums have 0.45 states per eV and atom at the Fermi level.", "The resistivity times λ is 7.36 × 10⁻¹⁶ Ω m² in the ab plane and 15.0 along c, with a harmonic mean of 8.86.", "The remaining notes are on the crystal's structure and ground state.", "Another structure of this formula, one from Alexandria in space group P-3m1, lies 30 meV per atom below the crystal."]}, "run_times": {"this_property": ["r²SCAN single point with band energies, 3 runs (6 atoms, 600 k-points): from 11 s (bands at 105 k-points) to 45 s (bands at 320 k-points) on 4 vCPUs (Intel Xeon), summing to 85 s.", "BoltzTraP2, band interpolation and Boltzmann transport, 2 runs (6 atoms): 10 s (5 bands, 105 irreducible k-points) and 12 s (6 bands, 270 irreducible k-points) on 4 vCPUs (AMD EPYC).", "Together these used 7.1 vCPU-minutes."]}}